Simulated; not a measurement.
{"series": "The electrode's outermost N site at interface 1, in a stack of amorphous SiO₂ between TaN(001) electrodes with 4.0 more O per nm², by what takes it", "what_changes": "what takes it", "about": "These values are gathered from the members' own records, and the series may have further members that aren't given here. A pair of members is compared in the methods that have both. The methods disagree on it if two put it in opposite orders, each by more than any stated margin, and it's otherwise too close to tell if one is within that margin. Signs are counted likewise. A percentage is null where the mean size is within the margin. Agreement between methods doesn't show that they're right.", "quantities": [{"quantity": "the formation energy at the electrode's Fermi level, with atoms from their elements, in eV", "methods_and_checks": ["Plane-wave PAW DFT, with waves that fade out about a cutoff of 510 eV and end at 561, a shifted 2×2×1 k-mesh and 0.2 eV of Gaussian smearing, extrapolated to none. The meta-GGA r²SCAN relaxed all the atoms, and so did the screened hybrid HSE06 for a defect that was put over 3.5 Å into the oxide. The other values, with the meta-GGA LAK's and the GGA PBEsol's, are single points on r²SCAN's structures. Each functional's last run had a search for lower electronic states, and a free spin unless a note says otherwise. A hybrid gives the oxide the widest gap of these, and is the least suited to the metal. Against 10 measured barriers for electrons, in stacks with stoichiometric interfaces, HSE06 was 1.34 eV off on average (42% of their size), mostly too low. That failed our check, as it did no better between like cases than predicting no change. Against 8 measured barriers for electrons, in stacks with oxidised interfaces, HSE06 was 0.80 eV off on average (25% of their size), mostly too low. That failed our check, as it did no better between like cases than predicting no change. A defect's shift of the barrier had the measured sign in 9 of 9 cases in HSE06, as a median over sites, though 7 of those medians were under 0.1 eV. No formation energy or size of a shift was checked. The cell is neutral, so any charge on the defect comes from the electrodes, whose Fermi level sets it. Every value is for this cell's 8.0 × 10¹³ defects per cm², with no correction to a lone defect. Inside the oxide that density favours smaller charges, lowers a positive defect's levels and raises a negative one's. No value has vibrations or temperature. The site lies in the electrode's outer plane at interface 1, where N105 had five Ta."], "members": [{"member": "O", "HSE06": -1.81, "LAK": -1.82, "r²SCAN": -1.83, "PBEsol": -1.64}, {"member": "a vacancy", "HSE06": 2.24, "LAK": 2.24, "r²SCAN": 2.47, "PBEsol": 2.51}], "agreement": {"margin": 0.05, "all methods": {"on_each_member's_sign": {"agree": 2, "disagree": 0}, "on_each_pair's_order": {"agree": 1, "disagree": 0}}, "LAK against HSE06": {"on_each_member's_sign": {"agree": 2, "disagree": 0}, "on_each_pair's_order": {"agree": 1, "disagree": 0}, "mean_difference": -0.005, "mean_absolute_difference_as_percent_of_the_mean_size": 0.2, "mean_absolute_difference_in_changes_between_members_as_percent_of_their_mean_size": 0.2}, "r²SCAN against HSE06": {"on_each_member's_sign": {"agree": 2, "disagree": 0}, "on_each_pair's_order": {"agree": 1, "disagree": 0}, "mean_difference": 0.105, "mean_absolute_difference_as_percent_of_the_mean_size": 6.2, "mean_absolute_difference_in_changes_between_members_as_percent_of_their_mean_size": 6.2}, "PBEsol against HSE06": {"on_each_member's_sign": {"agree": 2, "disagree": 0}, "on_each_pair's_order": {"agree": 1, "disagree": 0}, "mean_difference": 0.22, "mean_absolute_difference_as_percent_of_the_mean_size": 10.9, "mean_absolute_difference_in_changes_between_members_as_percent_of_their_mean_size": 2.5}}}, {"quantity": "the shift of the electron barrier at the nearer interface, in eV", "methods_and_checks": ["Plane-wave PAW DFT, with waves that fade out about a cutoff of 510 eV and end at 561, a shifted 2×2×1 k-mesh and 0.2 eV of Gaussian smearing, extrapolated to none. The meta-GGA r²SCAN relaxed all the atoms, and so did the screened hybrid HSE06 for a defect that was put over 3.5 Å into the oxide. The other values, with the meta-GGA LAK's and the GGA PBEsol's, are single points on r²SCAN's structures. Each functional's last run had a search for lower electronic states, and a free spin unless a note says otherwise. A hybrid gives the oxide the widest gap of these, and is the least suited to the metal. Against 10 measured barriers for electrons, in stacks with stoichiometric interfaces, HSE06 was 1.34 eV off on average (42% of their size), mostly too low. That failed our check, as it did no better between like cases than predicting no change. Against 8 measured barriers for electrons, in stacks with oxidised interfaces, HSE06 was 0.80 eV off on average (25% of their size), mostly too low. That failed our check, as it did no better between like cases than predicting no change. A defect's shift of the barrier had the measured sign in 9 of 9 cases in HSE06, as a median over sites, though 7 of those medians were under 0.1 eV. No formation energy or size of a shift was checked. The cell is neutral, so any charge on the defect comes from the electrodes, whose Fermi level sets it. Every value is for this cell's 8.0 × 10¹³ defects per cm², with no correction to a lone defect. Inside the oxide that density favours smaller charges, lowers a positive defect's levels and raises a negative one's. No value has vibrations or temperature. The site lies in the electrode's outer plane at interface 1, where N105 had five Ta."], "members": [{"member": "O", "HSE06": -0.06, "LAK": -0.04, "r²SCAN": -0.04, "PBEsol": -0.04}, {"member": "a vacancy", "HSE06": -0.04, "LAK": -0.02, "r²SCAN": -0.02, "PBEsol": -0.01}], "agreement": {"margin": 0.02, "all methods": {"on_each_member's_sign": {"agree": 1, "disagree": 0, "too_close_to_tell": 1}, "on_each_pair's_order": {"agree": 0, "disagree": 0, "too_close_to_tell": 1}}, "LAK against HSE06": {"on_each_member's_sign": {"agree": 1, "disagree": 0, "too_close_to_tell": 1}, "on_each_pair's_order": {"agree": 0, "disagree": 0, "too_close_to_tell": 1}, "mean_difference": 0.02, "mean_absolute_difference_as_percent_of_the_mean_size": 40.0, "mean_absolute_difference_in_changes_between_members_as_percent_of_their_mean_size": null}, "r²SCAN against HSE06": {"on_each_member's_sign": {"agree": 1, "disagree": 0, "too_close_to_tell": 1}, "on_each_pair's_order": {"agree": 0, "disagree": 0, "too_close_to_tell": 1}, "mean_difference": 0.02, "mean_absolute_difference_as_percent_of_the_mean_size": 40.0, "mean_absolute_difference_in_changes_between_members_as_percent_of_their_mean_size": null}, "PBEsol against HSE06": {"on_each_member's_sign": {"agree": 1, "disagree": 0, "too_close_to_tell": 1}, "on_each_pair's_order": {"agree": 0, "disagree": 0, "too_close_to_tell": 1}, "mean_difference": 0.025, "mean_absolute_difference_as_percent_of_the_mean_size": 50.0, "mean_absolute_difference_in_changes_between_members_as_percent_of_their_mean_size": null}}}]}